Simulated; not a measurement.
{"formula": "TiV5W6", "space_group": "Immm", "property": "orbital make-up of the electronic states", "method": {"name": "r²SCAN, with Löwdin's projections of the states", "program": "our DFT code", "known_error": "In our tests on 61 crystals, our DFT code and VASP agreed within 0.05 eV on a centre and 1 point on a share nine times in ten, but another choice of orbitals often changes a share by 10 to 60% of itself, and typically moves a centre by 0.1 eV, or by 0.3 for an early metal's d and 0.7 for a metal's p."}, "notes": ["Our DFT code projects the states on free atoms' orbitals, made orthogonal by Löwdin's method, and our own script averages over energy, so counts and shares are approximate.", "A shell's centre is the mean energy of the middle 80% of its filled states, over all its element's atoms, and its marks are the means around their 10% and 90% points. Its count includes its share of the bonds, so a formally empty shell has one too.", "Energies are from the Fermi level, and states are counted down to −17 eV. A shell may have gaps between its marks, so its centre is a mean and needn't be a level. Weight in a distant band can pull a mark far out, and the centre too.", "Densities of states are of both spins, and are converged to about 5%, except beside narrow peaks and in dips. Those at the Fermi level are averaged over about 0.1 eV, so beside a steep edge they take in its tail.", "The rest of the states lies in shells that aren't named, such as most elements' outer s, or in no orbital, as between the atoms. Most metals' empty p shells aren't projected on, so their neighbours' counts and shares take in part of that weight.", "These states are calculated without spin–orbit coupling, which would split W 5d."], "structure": {"cell": {"a": 4.352, "b": 6.17, "c": 13.087}, "sites": [["Ti", "2a", 0, 0, 0], ["V", "2d", 0.5, 0, 0.5], ["V", "4i", 0, 0, 0.3328], ["V", "4j", 0.5, 0, 0.1656], ["W", "4h", 0, 0.2441, 0.5], ["W", "8l", 0, 0.2528, 0.1689]], "relaxed_in": "r²SCAN", "starting_structure": "a calculated one from the Alexandria database"}, "values": {"filled_shells": {"Ti 3d": {"electrons_per_atom": 3.0, "centre_eV": -1.6, "lower_mark_eV": -3.8, "upper_mark_eV": -0.2}, "V 3d": {"electrons_per_atom": 3.9, "centre_eV": -1.59, "lower_mark_eV": -3.7, "upper_mark_eV": -0.3}, "W 5d": {"electrons_per_atom": 5.1, "centre_eV": -2.12, "lower_mark_eV": -4.0, "upper_mark_eV": -0.5}}, "states_at_the_fermi_level_per_eV_per_atom": 0.95, "mean_states_per_eV_per_atom_in_ranges_from_the_fermi_level": {"−1.5 to 0 eV": 1.39, "−0.3 to 0 eV": 1.16, "0 to 0.3 eV": 0.73, "0 to 1.5 eV": 0.5}, "shares_at_the_fermi_level_percent": {"W 5d": 39, "V 3d": 36, "Ti 3d": 10, "the rest": 15}, "states_at_the_fermi_level_per_eV_per_atom_of_its_element": {"Ti 3d": 1.1, "V 3d": 0.83, "W 5d": 0.74}}, "ground_state": {"method": "r²SCAN", "program": "our DFT code", "energy_above_hull_meV_per_atom": 44, "magnetic_order": "none"}, "notes_on_the_results": {"notes": ["Within 1.5 eV of the Fermi level the density of states, per eV and atom and averaged over about 0.1 eV, is highest (1.78) at −0.55 eV. It stays above half of that from −2.23 to +0.03 eV, which reaches beyond those 1.5 eV. Within 1.5 eV of the Fermi level it is lowest (0.36) at +0.80 eV."]}, "run_times": {"this_property": ["Our DFT code, r²SCAN single point with density of states (12 atoms, 9×9×9 k-mesh, 16×16×16 k-mesh for the density of states): 83 s on 16 vCPUs (AMD EPYC)."]}}